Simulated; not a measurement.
{"formula": "LiNbTe3O12", "space_group": "P2", "property": "Bader charges", "method": {"name": "r²SCAN, with Bader's analysis of the density", "program": "our DFT code", "known_error": "In our tests on over 100 crystals, our DFT code's and VASP's mean charges of an element differed by 0.01 e in the median, and by about 0.3 e at most, in perchlorates, where our DFT code's match a calculation with all the electrons."}, "notes": ["Sites are numbered by element in the order of the structure's list, and are given only where an element's atoms differ by 0.05 e or more.", "A Bader charge is not an oxidation state: in a salt it's usually smaller, and in an alloy it also counts how the atoms share the space.", "Our own script averages the atoms' charges, and gives any maximum of the density on a bond between two like atoms of a non-metal or metalloid to those atoms.", "The values leave out spin–orbit coupling.", "The remaining notes are on the crystal's structure and ground state.", "The gap in r²SCAN is typically 20 to 30% too narrow, by our tests."], "values": {"mean_charges_e": {"Li": 0.92, "Nb": 2.9, "Te": 3.44, "O": -1.18}, "charges_of_unlike_sites_e": {"Te1": 3.42, "Te2": 3.43, "Te3": 3.48, "O1": -1.17, "O2": -1.12, "O3": -1.22, "O4": -1.19, "O5": -1.24, "O6": -1.14}, "mean_basin_volumes_Å3": {"Li": 3.4, "Nb": 9.1, "Te": 8.6, "O": 14.7}}, "structure": {"cell": {"a": 4.897, "b": 8.423, "c": 5.219, "beta": 91.99}, "sites": [["Li", "1a", 0, 0.0044, 0], ["Nb", "1d", 0.5, 0.0982, 0.5], ["Te", "1a", 0, 0.5943, 0], ["Te", "1b", 0, 0.7758, 0.5], ["Te", "1c", 0.5, 0.2855, 0], ["O", "2e", 0.2021, 0.767, 0.8271], ["O", "2e", 0.2097, 0.6142, 0.3206], ["O", "2e", 0.2339, 0.9378, 0.3818], ["O", "2e", 0.2506, 0.4468, 0.8642], ["O", "2e", 0.2836, 0.1239, 0.8209], ["O", "2e", 0.2999, 0.2648, 0.3004]], "relaxed_in": "r²SCAN", "starting_structure": "a calculated one from the Materials Project"}, "ground_state": {"method": "r²SCAN", "program": "our DFT code", "energy_above_hull_meV_per_atom": 33, "magnetic_order": "none"}, "notes_on_the_results": {"notes": ["The remaining notes are on the crystal's structure and ground state.", "Another structure of this formula, one from the Materials Project in space group P1, lies 27 meV per atom below the crystal."]}, "run_times": {"this_property": ["Our DFT code, r²SCAN single point with Bader charges (17 atoms, 180 k-points): 7 s on 16 vCPUs (AMD EPYC)."]}}